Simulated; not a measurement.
{"formula": "NaMo6Cl13", "space_group": "P-1", "property": "surface energy and band edges", "of": {"face": "(0 1 0)", "terminations": ["Cl, with Cl (out of 3 Cl) at 0.46 Å, NaCl (out of NaMoCl3) at 0.68 Å, Mo at 1.20 Å, MoCl at 1.80 Å, Cl at 2.09 Å, MoCl at 2.41 Å, Cl at 2.54 Å, Cl at 2.93 Å, Mo (out of MoCl) at 3.08 Å and Cl at 3.38 Å beneath it as cut", "Cl (out of MoCl), with MoCl2 (out of NaMoCl3) at 2.41 Å, 2 Cl (out of 3 Cl) at 2.57 Å and Cl at 3.99 Å beneath it as cut"]}, "method": {"name": "r²SCAN+U+rVV10 (U = 2.7 eV on Mo) on a slab", "program": "dft"}, "notes": ["The cut isn't flat, but goes round some atoms.", "The cut breaks 3.3 Na–Cl (2.72 to 3.17 Å) and 0.8 Mo–Cl (2.56 Å) bonds per nm², for the two new faces together.", "The slab's two sides differ, so its energy and stress are their means, and any pair of numbers is in the order of the terminations.", "With a U, the d or f electrons at a face may have several states, and no other was sought.", "The slab is bare and stoichiometric. A learned potential (PET-OMat) chose its cut.", "The remaining notes are on the crystal's structure and ground state.", "A U works against bonds between atoms of Mo or W, and favours moments in their place. There are such bonds in this crystal, whose energy above the hull may therefore be much too high, unless the competing phases have them too.", "In our tests on five chlorides and bromides, the gap in r²SCAN with a U was up to 1.5 eV too narrow."], "caution": "Some of these results are doubtful; see the notes after them.", "structure": {"cell": {"a": 8.853, "b": 8.976, "c": 13.871, "alpha": 96.46, "beta": 101.19, "gamma": 115.51}, "sites": [["Na", "2i", -0.007, 0.2386, 0.2761], ["Mo", "2i", 0.2935, 0.9913, 0.4361], ["Mo", "2i", 0.3081, 0.3789, 0.043], ["Mo", "2i", 0.3642, 0.5443, 0.9008], ["Mo", "2i", 0.3961, 0.7677, 0.4745], ["Mo", "2i", 0.4429, 0.0072, 0.6202], ["Mo", "2i", 0.4543, 0.3065, 0.913], ["Cl", "2i", 0.024, -0.0128, 0.3573], ["Cl", "2i", 0.0517, 0.2119, 0.0955], ["Cl", "2i", 0.1428, 0.2416, 0.8664], ["Cl", "2i", 0.1465, 0.7722, 0.5296], ["Cl", "2i", 0.1817, 0.5816, 0.7611], ["Cl", "2i", 0.2311, 0.616, 0.0306], ["Cl", "2i", 0.2614, 0.4626, 0.4348], ["Cl", "2i", 0.2561, 0.7631, 0.2978], ["Cl", "2i", 0.3444, 0.2158, 0.5759], ["Cl", "2i", 0.3765, 0.0316, 0.7916], ["Cl", "2i", 0.4036, 0.1542, 0.0525], ["Cl", "2i", 0.4576, 0.2072, 0.3465], ["Cl", "2i", 0.484, 0.5244, 0.218]], "relaxed_in": "r²SCAN+U+rVV10 (U = 2.7 eV on Mo)", "starting_structure": "a calculated one from the Materials Project", "slab": {"atoms": 120, "thickness_A": 23.7, "surface_cell": {"a": 8.85, "b": 13.87, "gamma": 78.8}}}, "values": {"mean_surface_energy_J_per_m2": null, "ionisation_energy_eV": null, "electron_affinity_eV": null}, "ground_state": {"method": "r²SCAN+U+rVV10", "program": "dft", "energy_above_hull_meV_per_atom": 287, "magnetic_order": "none"}, "notes_on_the_results": {"notes": ["As cut, the slab has an electric field inside, from a polar cut or from charge that passes between its sides, and it wasn't relaxed. Another termination of this face needn't have one. Such a field tilts a slab's levels, and makes its energy depend on its thickness. So its figures are unreliable, and none is given as a value.", "The remaining notes are on the crystal's structure and ground state.", "The lowest calculated mixture of competing phases rests on the fitted energy of Mo, with which that metal's compounds are usually off by 0.1 eV for each of its atoms, and seldom by over 0.3. Alloys and other metal-rich compounds of Mo are left out in r²SCAN+U+rVV10, and one of them might lower the mixture."], "on_the_method": {"known_error": "None applies, since it gives no value."}}, "run_times": {"this_property": ["The learned potential PET-OMat, first guess at the structure, which DFT may not use (40 atoms): 16 s on 4 vCPUs (AMD EPYC).", "The learned potential PET-OMat, screening and relaxations of candidate slabs, 5 runs: from 2.3 min (at most 128 atoms, 1 face) to 13 min (at most 128 atoms, 12 faces) on 16 vCPUs, summing to 27 min.", "r²SCAN+U+rVV10 relaxation in a fixed cell, 8 runs (4 k-points, cell with vacuum): from 19 s (40 atoms, 5 steps) to 4.4 min (120 atoms, 5 steps) on 16 vCPUs, summing to 15 min.", "r²SCAN+U+rVV10 single point, 21 runs: from 10 s (40 atoms, 4 k-points, cell with vacuum) to 14 min (120 atoms, 28 k-points, cell with vacuum) on 16 vCPUs, summing to 43 min.", "r²SCAN+U+rVV10 single point with band energies, 6 runs: from 8 s (40 atoms, 12 k-points, bands at 1 k-point) to 4.4 min (120 atoms, 6 k-points, bands at 17 k-points, cell with vacuum) on 16 vCPUs, summing to 14 min.", "HSE06 single point with band energies (40 atoms, 8 k-points, bands at 1 k-point): 34 s on 32 vCPUs (Intel Xeon).", "HSE06 single point, 4 runs (cell with vacuum): from 48 s (40 atoms, 4 k-points) to 3.9 min (80 atoms, 2 k-points) on 16 vCPUs, summing to 9.0 min.", "Together these used 29 vCPU-hours.", "These runs were for 5 cuts of its faces together."]}}